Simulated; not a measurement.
{"formula": "TiW6Cr", "space_group": "P4/mmm", "property": "Bader charges", "method": {"name": "r²SCAN, with Bader's analysis of the density", "program": "our DFT code", "known_error": "In our tests on over 100 crystals, our DFT code's and VASP's mean charges of an element differed by 0.01 e in the median, and by about 0.3 e at most, in perchlorates, where our DFT code's match a calculation with all the electrons."}, "notes": ["Sites are numbered by element in the order of the structure's list, and are given only where an element's atoms differ by 0.05 e or more.", "A Bader charge is not an oxidation state: in a salt it's usually smaller, and in an alloy it also counts how the atoms share the space.", "Our own script averages the atoms' charges, and gives any maximum of the density on a bond between two like atoms of a non-metal or metalloid to those atoms.", "Electrons between the atoms, as in an electride, count as an atom's unless the density has a maximum there.", "The values leave out spin–orbit coupling.", "The remaining notes are on the crystal's structure and ground state.", "r²SCAN puts the magnetic metals Cr, Fe and Co too low in energy beside many of their compounds, so one that has been made can seem unstable, most of all where that element is among its competing phases."], "structure": {"cell": {"a": 4.422, "c": 6.266}, "sites": [["Ti", "1a", 0, 0, 0], ["W", "1b", 0, 0, 0.5], ["W", "1c", 0.5, 0.5, 0], ["W", "4i", 0, 0.5, 0.2549], ["Cr", "1d", 0.5, 0.5, 0.5]], "relaxed_in": "r²SCAN", "starting_structure": "a calculated one from the Open Quantum Materials Database"}, "values": {"mean_charges_e": {"Ti": 1.26, "W": -0.28, "Cr": 0.39}, "charges_of_unlike_sites_e": {"W1": -0.21, "W2": -0.35, "W3": -0.28}, "mean_basin_volumes_Å3": {"Ti": 9.2, "W": 17.0, "Cr": 11.1}}, "ground_state": {"method": "r²SCAN", "program": "our DFT code", "energy_above_hull_meV_per_atom": 74, "magnetic_order": "none"}, "run_times": {"this_property": ["Our DFT code, r²SCAN single point with Bader charges (8 atoms, 720 k-points): 52 s on 4 vCPUs (AMD EPYC)."]}}